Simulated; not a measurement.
{"formula": "TiV2Pd9", "space_group": "P4/mmm", "property": "electric field gradients and quadrupole couplings", "method": {"name": "r²SCAN", "program": "our DFT code", "known_error": "In our tests on 74 crystals, none a known magnet or with a U, 83 quadrupole couplings lay typically 10% from the measured ones, but small ones can be far off, and in four salts with nearly degenerate d orbitals Fe's Mössbauer splittings were mostly 1.6 to 3 times too large."}, "notes": ["The gradients are for atoms at rest. Vzz is the tensor's principal value of largest size. A coupling is the size of eQVzz/h, for the isotope's tabulated quadrupole moment Q (Stone, IAEA, INDC(NDS)-0833, 2021). A site's number counts its element's sites in the structure's order.", "The gradients are those of the magnetic state, whose order, uneven filling of the orbitals or slight distortion can give a site a gradient or an asymmetry that the structure's symmetry forbids. Where it makes a site's atoms differ, the largest is given. An NQR line leaves out the hyperfine field of that order, which would split it.", "The remaining notes are on the crystal's structure and ground state.", "r²SCAN can give a metal moments that are too large, or that the real one lacks, and can choose the wrong order."], "caution": "Some of these results are doubtful; see the notes after them.", "structure": {"cell": {"a": 3.888, "c": 11.643}, "sites": [["Ti", "1a", 0, 0, 0], ["V", "2g", 0, 0, 0.3368], ["Pd", "1c", 0.5, 0.5, 0], ["Pd", "2e", 0, 0.5, 0.5], ["Pd", "2h", 0.5, 0.5, 0.3323], ["Pd", "4i", 0, 0.5, 0.1658]], "relaxed_in": "r²SCAN", "starting_structure": "a calculated one from the Alexandria database"}, "values": {"sites": {"Ti": {"Vzz_1e21_V_per_m2": -0.44, "asymmetry": 0.0, "isotope": "49Ti", "quadrupole_coupling_size_MHz": 2.6, "highest_NQR_line_MHz": 0.557}, "V": {"Vzz_1e21_V_per_m2": -0.23, "asymmetry": 0.0, "Vzz_axis": "along c", "isotope": "51V", "quadrupole_coupling_size_MHz": 0.286, "highest_NQR_line_MHz": 0.061}, "Pd1": {"Vzz_1e21_V_per_m2": -8.69, "asymmetry": 0.0, "isotope": "105Pd", "quadrupole_coupling_size_MHz": 139, "highest_NQR_line_MHz": 41.6}, "Pd2": {"Vzz_1e21_V_per_m2": -7.63, "asymmetry": 0.04, "isotope": "105Pd", "quadrupole_coupling_size_MHz": 122, "highest_NQR_line_MHz": 36.5}, "Pd3": {"Vzz_1e21_V_per_m2": -6.99, "asymmetry": 0.0, "isotope": "105Pd", "quadrupole_coupling_size_MHz": 112, "highest_NQR_line_MHz": 33.5}, "Pd4": {"Vzz_1e21_V_per_m2": -7.57, "asymmetry": 0.05, "isotope": "105Pd", "quadrupole_coupling_size_MHz": 121, "highest_NQR_line_MHz": 36.2}}}, "ground_state": {"method": "r²SCAN", "program": "our DFT code", "energy_above_hull_meV_per_atom": 2, "magnetic_order": "antiferromagnetic"}, "notes_on_the_results": {"notes": ["By Löwdin's projections, V's d orbitals hold 3.66 electrons, and dxy + dx²−y² − (dxz + dyz)/2 − dz² is −0.02, with z along the axis of Vzz. These counts move charge from anions to cations, so they compare only between sites with like neighbours, and to about 0.03 electron. A positive imbalance makes Vzz more positive, but uneven p orbitals, which aren't counted, often outweigh it.", "The gradient at Pd1, Pd2, Pd3 and Pd4 is what is left of large parts that cancel. In our repeats of gradients over 0.3 × 10²¹ V/m² that passed our other checks, our DFT code's and VASP's sizes differed by over a quarter at 3 of 36 sites of Pd and 12 of 55 of Pt.", "At Ti, Pd1, Pd2, Pd3 and Pd4, a coarser mesh of k-points may change the gradient by up to a quarter, or by 0.04 × 10²¹ V/m² where it is small."]}, "run_times": {"this_property": ["Our DFT code, r²SCAN single point with electric field gradients, 2 runs (24 atoms, spin-polarised): 3.0 min (512 k-points) and 3.2 min (294 k-points) on 16 vCPUs (Intel Xeon).", "Our DFT code, r²SCAN single point (24 atoms, 294 k-points, spin-polarised): 3.0 min on 16 vCPUs (Intel Xeon).", "Together these used 2.5 vCPU-hours."]}}